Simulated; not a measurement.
{"formula": "Na6ZnO4", "space_group": "P6_3mc", "property": "orbital make-up of the electronic states", "method": {"name": "r²SCAN, with Löwdin's projections of the states", "program": "our DFT code", "known_error": "In our tests on 61 crystals, our DFT code and VASP agreed within 0.05 eV on a centre and 1 point on a share nine times in ten, but another choice of orbitals often changes a share by 10 to 60% of itself, and typically moves a centre by 0.1 eV, or by 0.3 for an early metal's d and 0.7 for a metal's p."}, "notes": ["Our DFT code projects the states on free atoms' orbitals, made orthogonal by Löwdin's method, and our own script averages over energy, so counts and shares are approximate.", "A shell's centre is the mean energy of the middle 80% of its filled states, over all its element's atoms, and its marks are the means around their 10% and 90% points. Its count includes its share of the bonds, so a formally empty shell has one too.", "What a shell has below the lowest energy that is counted, as in the 2s bands of N, O and F, is left out, so its count can be short.", "In our tests against measurement (in arXiv:1505.05245 and arXiv:2007.11150), r²SCAN put the d states of Zn and Cd 1.6 to 3.2 eV too high.", "Energies are from the valence-band top, and states are counted down to −12 eV, or −17 for Zn 3d. A shell may have gaps between its marks, so its centre is a mean and needn't be a level. Weight in a distant band can pull a mark far out, and the centre too.", "The shares of the highest filled and the lowest empty state are means over any states that are degenerate with them. Those within 0.3 eV can differ, since a flatter band nearby can outweigh that state.", "The remaining notes are on the crystal's structure and ground state.", "The gap of an oxide of Zn, Cd, In or tetravalent Sn in r²SCAN is often half the real one."], "caution": "Some of these results are doubtful; see the notes after them.", "values": {"filled_shells": {"Zn 3d": {"electrons_per_atom": 10.0, "centre_eV": -4.57, "lower_mark_eV": -4.7, "upper_mark_eV": -2.5}, "O 2p": {"electrons_per_atom": 5.4, "centre_eV": -1.16, "lower_mark_eV": -3.1, "upper_mark_eV": -0.3}}, "shares_within_0.3_eV_of_the_valence_band_top_percent": {"O 2p": 87, "Zn 3d": 10, "the rest": 3}, "shares_within_0.3_eV_of_the_conduction_band_bottom_percent": {"O 2p": 6, "the rest": 94}, "shares_of_the_highest_filled_state_percent": {"O 2p": 89, "Zn 3d": 9, "the rest": 2}, "shares_of_the_lowest_empty_state_percent": {"O 2p": 1, "the rest": 99}}, "structure": {"cell": {"a": 7.524, "c": 5.813}, "sites": [["Na", "6c", 0.1423, 0.8577, 0], ["Na", "6c", 0.4636, 0.5364, 0.3312], ["Zn", "2b", "1/3", "2/3", 0.7222], ["O", "2b", "1/3", "2/3", 0.0605], ["O", "6c", 0.1887, 0.8113, 0.6095]], "relaxed_in": "r²SCAN", "starting_structure": "a calculated one from the Materials Project"}, "ground_state": {"method": "r²SCAN", "program": "our DFT code", "energy_above_hull_meV_per_atom": 0, "magnetic_order": "none"}, "notes_on_the_results": {"notes": ["The rest of the states lies in shells that aren't named, such as most elements' outer s, or in no orbital, as between the atoms. At the conduction-band bottom it is so large that the named shells are a poor description. Most metals' empty p shells aren't projected on, so their neighbours' counts and shares take in part of that weight.", "The remaining notes are on the crystal's structure and ground state.", "Learned potentials relaxed some other structures of this formula and put them higher, and DFT didn't calculate them, so one may still be lower."]}, "run_times": {"this_property": ["Our DFT code, r²SCAN single point with density of states (22 atoms, 80 k-points, 810-point k-mesh for the density of states): 64 s on 16 vCPUs (Intel Xeon)."]}}